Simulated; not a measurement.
{"formula": "Nd[B(OH)4](SO4)·2H2O", "space_group": "P2_1/m", "property": "relaxed structure and formation energy", "method": {"name": "r²SCAN+rVV10", "program": "our DFT code", "known_error": "On layered crystals in our tests, it missed measured formation enthalpies by 0.08 eV per atom and volumes by 1.9% on average. Its competing phases and elements may have used any of our builds. Put on one zero, their energies agreed within 0.13 meV per atom in nine of ten, but about one magnetic run in fifty ended in another state."}, "notes": ["The hull is built from a list of measured and predicted phases of these elements, in the same method. Most of those were relaxed by a learned potential and then loosely by DFT, which in a few left the potential's cell as it was.", "The formation energy leaves out zero-point energy, which matters with so much hydrogen.", "A label such as H1 counts that element's sites, in the structure's order.", "Our list of phases has no other structure of this formula, so none was compared.", "Nd is calculated as trivalent, with its 4f electrons held in the core, so their moment and levels are left out. Its PAW file is pslibrary's, regenerated with an added f projector that was set by agreement with VASP.", "Holding 4f in the core leaves false steps in formation energy from one lanthanide to the next. In our tests against measurement, and relative to La₂O₃, the sesquioxides in plain r²SCAN are bound too weakly by 0.4 eV for each Pr, 0.25 for Nd and 0.1 for Sm, and too strongly by up to 0.1 for Tb to Er and 0.2 for Tm. Gd's and Lu's, with 4f in the valence, are 0.15 and 0.2 too weak on that scale. The steps are smaller in alloys. The energy above the hull mostly cancels these steps. A frozen 4f shell overstates the lanthanides' contraction. In our r²SCAN tests against measured cells, insulators' volumes were typically 2% too large with Pr or Nd and 1 to 2% too small with Dy to Tm, against 0.5% too large with Y, La or Lu.", "The gap in r²SCAN+rVV10 is usually too narrow, but the 4f levels that are left out, above all Pr's and Tb's, can really lie inside a wide gap, and make the real one narrower still."], "structure": {"cell": {"a": 6.231, "b": 9.301, "c": 6.742, "beta": 92.68}, "sites": [["Nd", "2e", 0.1816, 0.25, 0.2672], ["H", "2e", 0.725, 0.25, 0.9575], ["H", "2e", 0.764, 0.25, 0.5447], ["H", "4f", 0.031, 0.0497, 0.721], ["H", "4f", 0.121, 0.5663, 0.1024], ["H", "4f", 0.415, 0.54, 0.6969], ["B", "2e", 0.6766, 0.25, 0.2498], ["S", "2e", 0.3336, 0.25, 0.7234], ["O", "2e", 0.2287, 0.25, 0.9137], ["O", "2e", 0.5676, 0.25, 0.748], ["O", "2e", 0.8169, 0.25, 0.0794], ["O", "2e", 0.8334, 0.25, 0.4186], ["O", "4f", 0.0906, 0.5059, 0.2148], ["O", "4f", 0.2583, 0.1222, 0.6039], ["O", "4f", 0.4735, 0.6283, 0.7536]], "relaxed_in": "r²SCAN+rVV10", "before_relaxation": {"source": "a calculated one from the Open Quantum Materials Database", "space_group": "P2_1/m", "cell": {"a": 6.166, "b": 9.163, "c": 6.701, "beta": 93.43}, "sites": [["Nd", "2e", 0.1769, 0.25, 0.282], ["H", "2e", 0.7189, 0.25, 0.973], ["H", "2e", 0.7628, 0.25, 0.5685], ["H", "4f", 0.0298, 0.054, 0.7272], ["H", "4f", 0.1279, 0.5646, 0.0945], ["H", "4f", 0.4153, 0.5339, 0.6856], ["B", "2e", 0.6728, 0.25, 0.2695], ["S", "2e", 0.3329, 0.25, 0.7411], ["O", "2e", 0.2263, 0.25, 0.9303], ["O", "2e", 0.5703, 0.25, 0.7669], ["O", "2e", 0.8141, 0.25, 0.0979], ["O", "2e", 0.8334, 0.25, 0.4408], ["O", "4f", 0.0982, 0.509, 0.2144], ["O", "4f", 0.2561, 0.1197, 0.6191], ["O", "4f", 0.479, 0.6264, 0.735]]}}, "values": {"formation_energy_eV_per_atom": -1.733, "energy_above_hull_meV_per_atom": 4, "band_gap_eV": 6.07, "gap_is_direct": false, "least_direct_gap_eV": 6.16, "density_g_per_cm3": 3.02, "volume_Å3_per_atom": 9.29, "magnetic_order_without_4f_moments": "none", "dimensions_of_bonding": 2, "is_polar": false, "nearest_neighbours_Å": {"H–O": 0.97, "B–O": 1.46, "S–O": 1.46, "Nd–O": 2.41}, "neighbours": {"Nd": "9 O at 2.41 to 2.59 Å", "H1": "1 O at 0.98 Å, facing 1 O at 1.68 Å (O–H···O 180°)", "H2, H3 and H5": "1 O at 0.97 to 0.98 Å, facing 1 O at 1.79 to 1.89 Å (O–H···O 166 to 178°)", "H4": "1 O at 0.97 Å, facing 1 O at 2.15 Å (O–H···O 163°)", "B": "4 O (1 at 1.46, 2 at 1.47 and 1 at 1.48 Å)", "S": "4 O (1 at 1.46, 1 at 1.47 and 2 at 1.50 Å)", "O1 and O6": "1 S at 1.47 to 1.50 Å and 1 Nd at 2.41 to 2.59 Å", "O2": "1 S at 1.46 Å", "O3, O4 and O7": "1 H at 0.97 to 0.98 Å, 1 B at 1.46 to 1.48 Å and 1 Nd at 2.44 to 2.55 Å", "O5": "2 H at 0.97 and 0.98 Å (107° apart) and 1 Nd at 2.47 Å"}, "lowest_mixture_of_other_formulas": [{"formula": "Nd2(SO4)3·8H2O", "space_group": "C2/c", "share_of_atoms": 0.651, "formation_energy_eV_per_atom": -1.618, "structure_is_from": "the Materials Project"}, {"formula": "Nd2B6O10(OH)4·H2O", "space_group": "C2/c", "share_of_atoms": 0.23, "formation_energy_eV_per_atom": -2.418}, {"formula": "H2O", "space_group": "R-3", "share_of_atoms": 0.119, "formation_energy_eV_per_atom": -1.067, "structure_is_from": "the Materials Project"}], "energy_above_that_mixture_meV_per_atom": 4}, "notes_on_the_results": {"notes": ["DFT reaches this structure both by itself and after a learned potential has taken the relaxation's first steps. No distortion of lower symmetry was looked for, except any that an order of spins or orbitals brings, so the crystal may be unstable against one.", "Through its 9 O, Nd shares edges with 2 B and 1 S, and a corner with 1 S. Through its 4 O, B shares edges with 2 Nd. Through its 4 O, S shares an edge with 1 Nd, and a corner with 1 Nd.", "The strongest bonds, judged by their lengths, form layers, and the shortest contact between those is H–O at 1.79 Å. Between atoms other than H it is O–O at 2.76 Å.", "The formation energy is relative to double hcp Nd, H₂ molecules, α-rhombohedral B, orthorhombic S₈ and O₂ molecules.", "No moments survive from a start with parallel spins.", "The band gap is indirect, from a point near k = (0.24, 0.01, 0.43) to Γ. The least direct gap lies at Γ. Here k is in the reciprocal axes of the conventional cell."]}, "run_times": {"relaxation_and_ground_state": ["The learned potential PET-OMat, first guess at the structure, which DFT may not use (42 atoms): 17 s on 4 vCPUs (AMD EPYC).", "Our DFT code, r²SCAN+rVV10 single point, 2 runs (42 atoms, 24 k-points, spin-polarised): 5 to 19 s each on 16 vCPUs.", "Our DFT code, r²SCAN+rVV10 relaxation, 3 runs (42 atoms): from 10 s (24 k-points, 8 steps) to 12 s (24 k-points, 10 steps) on 16 vCPUs (AMD EPYC), summing to 33 s.", "Our DFT code, r²SCAN+rVV10 single point with band energies, 3 runs (42 atoms, 24 k-points): from 6 s (bands at 17 k-points) to 30 s (bands at 69 k-points) on 16 vCPUs, summing to 49 s.", "Together these used 29 vCPU-minutes."]}}